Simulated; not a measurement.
{"formula": "InP3O9", "space_group": "Cc", "property": "spontaneous polarisation and its reversal", "method": {"name": "r²SCAN, by the Berry phase along a path from a relaxed non-polar structure, at 0 K", "program": "The DFT code, with our own scripts for that structure, the path, the branch and the barrier", "known_error": "In our tests on 22 ferroelectric phases, the polarisation at 0 K was typically 28% from the one measured at finite temperature and usually too high, by half or more in all five with barriers under 5 meV per atom. At worst it was 6.6 times the measured one in SrBi₂Ta₂O₉ and 3.5 times in Sn₂P₂S₆, or 1.9 and 2.3 times other published values, which we took up only after seeing those misses. No measurement tests the barrier or the field."}, "notes": ["The polarisation is the change from the reference, a non-polar structure halfway to the reversed crystal, on the one branch that the Berry phase follows over 7 points of a path from there to the crystal, which are interpolated and not relaxed. It is the charge that this route carries, and one that moves other atoms, or turns whole molecules, can give another size or the opposite sign.", "The components add as vectors along the cell's oblique axes, and so aren't projections.", "The reference was relaxed with its symmetry held, and is given with its own axes, origin and order of sites.", "The reference is the top of the path. Another route could be easier.", "The ideal field comes from the path's steepest slope of the energy against the polarisation, with the whole crystal turning over at once. Real crystals switch at far lower fields, by moving the walls between domains, if they don't break down first.", "The remaining notes are on the crystal's structure and ground state.", "The gap in r²SCAN is typically 20 to 30% too narrow, by our tests."], "values": {"spontaneous_polarisation_μC_per_cm2": 2.1, "switching_barrier_upper_bound_meV_per_atom": 8.7, "polar_well_depth_upper_bound_meV_per_atom": 8.7, "ideal_switching_field_upper_bound_MV_per_cm": 77.7, "its_components_along_the_axes_μC_per_cm2": {"a": -2.5, "c": -0.9}, "quanta_between_branches_μC_per_cm2": {"a": 63.0, "c": 44.9}, "shifts_along_the_polarisation_Å": {"In": 0.01, "P1": 0.0, "P2": 0.03, "P3": 0.02, "O1": 0.03, "O2": -0.13, "O3": -0.18, "O4": 0.33, "O5": 0.35, "O6": -0.19, "O7": -0.17, "O8": -0.14, "O9": 0.1}, "reference_band_gap_eV": 5.47, "reference_energy_above_the_crystal_meV_per_atom": 8.7, "reference_structure": {"space_group": "C2/c", "cell": {"a": 13.647, "b": 6.723, "c": 9.648, "beta": 126.21}, "sites": [["In", "4c", 0.25, 0.25, 0], ["P", "4e", 0, 0.439, 0.25], ["P", "8f", 0.1066, 0.0955, 0.1745], ["O", "4a", 0, 0, 0], ["O", "8f", 0.0458, 0.2996, 0.1671], ["O", "8f", 0.1031, 0.4486, 0.897], ["O", "8f", 0.1315, 0.025, 0.8216], ["O", "8f", 0.2118, 0.1376, 0.1699]]}}, "structure": {"cell": {"a": 13.615, "b": 6.611, "c": 9.704, "beta": 127.56}, "sites": [["In", "4a", 0, 0.2353, 0], ["P", "4a", 0.1448, 0.1044, 0.8289], ["P", "4a", 0.2438, 0.4291, 0.7293], ["P", "4a", 0.355, 0.0834, 0.671], ["O", "4a", 0.0368, 0.1196, 0.8311], ["O", "4a", 0.136, 0.048, 0.2088], ["O", "4a", 0.1606, 0.4168, 0.0973], ["O", "4a", 0.1684, 0.3209, 0.7847], ["O", "4a", 0.26, 0.26, 0.6267], ["O", "4a", 0.2701, 0.0731, 0.0189], ["O", "4a", 0.366, 0.4943, 0.8903], ["O", "4a", 0.397, 0.0142, 0.3372], ["O", "4a", 0.4524, 0.1619, 0.6599]], "relaxed_in": "r²SCAN", "starting_structure": "a calculated one from the Materials Project"}, "ground_state": {"method": "r²SCAN", "program": "dft", "energy_above_hull_meV_per_atom": 0, "magnetic_order": "none"}, "notes_on_the_results": {"notes": ["The shifts of the crystal's sites run from the reference to the crystal, and are measured from the mean of the O atoms. The largest shift in any direction is 0.53 Å, of O.", "The path has a gap at every point that was calculated."]}, "run_times": {"this_property": ["r²SCAN relaxation (26 atoms, 36 k-points, 9 steps): 44 s on 16 vCPUs (Intel Xeon).", "r²SCAN single point (26 atoms, 108 k-points): 8 s on 16 vCPUs (AMD EPYC).", "r²SCAN single point with band energies, 2 runs (26 atoms, 30 k-points): 8 s (bands at 62 k-points) and 11 s (bands at 27 k-points) on 16 vCPUs.", "r²SCAN single point with Berry-phase polarisation, 7 runs (26 atoms, 4×4×4 k-mesh): 32 to 45 s each on 16 vCPUs, summing to 4.4 min.", "Together these used 89 vCPU-minutes."]}}